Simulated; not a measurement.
{"formula": "Ca3AgAu2", "space_group": "Cmmm", "property": "electric field gradients and quadrupole couplings", "method": {"name": "r²SCAN", "program": "dft", "known_error": "These runs use's own PAW data, which differ from the ground state's."}, "notes": ["The gradients are for atoms at rest. Vzz is the tensor's principal value of largest size. A coupling is the size of eQVzz/h, for the isotope's tabulated quadrupole moment Q (Stone, IAEA, INDC(NDS)-0833, 2021). A site's number counts its element's sites in the structure's order.", "Spin–orbit coupling is left out, which can move the gradients at and beside Au. In our tests it moved some heavy elements' by next to nothing, and Bi's in Bi₂Se₃ by over half."], "caution": "Some of these results are doubtful; see the notes after them.", "structure": {"cell": {"a": 5.136, "b": 15.45, "c": 3.622}, "sites": [["Ca", "2a", 0, 0, 0], ["Ca", "4i", 0, 0.3286, 0], ["Ag", "2c", 0.5, 0, 0.5], ["Au", "4j", 0, 0.1612, 0.5]], "relaxed_in": "r²SCAN", "starting_structure": "a calculated one from the Alexandria database"}, "values": {"sites": {"Ca1": {"Vzz_1e21_V_per_m2": -0.7, "asymmetry": 0.97, "isotope": "43Ca", "quadrupole_coupling_size_MHz": 0.691, "highest_NQR_line_MHz": 0.133}, "Ca2": {"Vzz_1e21_V_per_m2": 0.34, "asymmetry": 0.55, "isotope": "43Ca", "quadrupole_coupling_size_MHz": 0.338, "highest_NQR_line_MHz": 0.07}, "Ag": {"Vzz_1e21_V_per_m2": -1.16, "asymmetry": 0.49}, "Au": {"Vzz_1e21_V_per_m2": -1.52, "asymmetry": 0.33, "Vzz_axis": "along a", "isotope": "197Au", "quadrupole_coupling_size_MHz": 20.1, "highest_NQR_line_MHz": 10.2}}}, "ground_state": {"method": "r²SCAN", "program": "dft", "energy_above_hull_meV_per_atom": 34, "magnetic_order": "none"}, "notes_on_the_results": {"notes": ["At Au, a coarser mesh of k-points changes the gradient by 7%.", "By Löwdin's projections in the DFT code, Au's d orbitals hold 9.71 electrons, and dxy + dx²−y² − (dxz + dyz)/2 − dz² is 0.00, with z along the axis of Vzz. These counts move charge from anions to cations, so they compare only between sites with like neighbours, and to about 0.03 electron. A positive imbalance makes Vzz more positive, but uneven p orbitals, which aren't counted, often outweigh it.", "The gradient at Au is less sure than the known error says. Those of linear gold(I) were 11 to 38% too small, and those of square-planar gold(III) up to 1.9 mm/s off, most of all where the measured one is near zero.", "At Ca1, Ca2 and Ag, a coarser mesh of k-points may change the gradient by up to a quarter, or by 0.04 × 10²¹ V/m² where it is small.", "Where the asymmetry is near 1, Vzz's sign and axis say little."]}, "run_times": {"this_property": ["r²SCAN single point with electric field gradients (6 atoms, 2,720 k-points): 2.9 min on 4 vCPUs (Intel Xeon).", "r²SCAN single point with electric field gradients on a coarser k-mesh as a check (6 atoms, 1,296 k-points): 40 s on 4 vCPUs (Intel Xeon).", "r²SCAN single point (6 atoms, 640 k-points): 22 s on 4 vCPUs (AMD EPYC).", "Together these used 16 vCPU-minutes."]}}